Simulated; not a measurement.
{"material": "Li4La3Ge4", "space_group": "Immm (71)", "method": "Plane-wave PAW DFT in our DFT code, on a perfect, fully ordered crystal, which may really be disordered, or stable only at another pressure or temperature. The main method, r²SCAN, relaxed it at 0 K within its space group, and searched its primitive cell for a lower electronic or magnetic state. Its Fermi surface is in r²SCAN, PBEsol, LAK (the meta-GGA of Lebeda, Aschebrock and Kümmel), HSE06 and r²SCAN with spin–orbit coupling, all from that structure and any moments, with no further search. Spin–orbit coupling is left out unless it's named. The interpolated bands were cut into sheets at a row of energies, for a thermal mean at 295 K, and Chambers's formula was summed over the electrons' semiclassical orbits on them, without magnetic breakdown. Except in any section on phonons, the scattering isn't calculated. Every state is assumed to have either the same mean free path λ or the same relaxation time, whose size then cancels from the weak-field Hall coefficient.", "definitions": "The Hall tensor R is that of E = (R B) × J, and is negative for electrons. Its mean is a third of its trace. The Hall density is 1/|eR|, from that mean, and counts the carriers only for a single round pocket. ρλ is the resistivity times an equal path, and its mean is that of the mean conductivity. The Hall mobility is the size of the mean R over the mean resistivity, so in an anisotropic metal it mixes directions. It's left out where the anisotropy is extreme, or puts it above the mobility for every choice of axes. The ballistic conductance is per area of the named plane. x lies along a, y in the plane of a and b, and z at right angles to both.", "tests": "Our tests, as shares of a Hall tensor's largest component (or of 0.5e-10 m³/C, if that is more), for assumed scattering: in the main method, finer meshes and sheets moved about 4,000 metals' tensors at 0 K by a median 0.3%, about one in 100 by over 10%, and the worst by 56%. Our own sum over the triangles stands in for the orbits where the usual sheets failed, where ρλ differs over tenfold between directions, or where the tensors at 0 and 295 K lie very far apart. In PBEsol, VASP with BoltzTraP2 repeated 131 cells of up to 8 atoms within a median 2.5% for equal paths and 5% for equal times, though a tenth were over about 20% off, and the worst 73%. The finer settings moved the mean transverse magnetoresistance at 100 T nm by a median 0.3% of itself and up to 20%, where it's over 0.001%. HSE06's k-mesh is twice as coarse as the others', and neither it nor the phonons' meshes were tested.", "lab_check": "Our Hall coefficients missed their lab check, which was fixed beforehand for equal paths. In 15 nonmagnetic compounds at room temperature, two of them silicides and none an aluminide, the main method's differed from the measured ones by a median 59%, with one sign wrong, and 5 of 14 elements' signs were wrong too. For equal times the compounds' differed by 57%, with no sign wrong. With the phonons' own scattering they differed by 39%, with no sign wrong, in the 14 that gave a value. Most of the measurements are of films or were read off figures, and three doubtful ones were left out. Other studies of three of our worst misses, which we looked for only afterwards, differ from those used by up to tenfold and lie nearer to ours, so these figures may overstate our errors up to twofold.", "doubts": ["Some of these results are doubtful; see the notes after them."], "with_the_phonons'_scattering": "Its phonons weren't calculated, so its stability is unchecked too.", "Hall_coefficient_at_295_K_for_assumed_scattering_1e-10_m3_C": {"r²SCAN": {"equal_mean_free_paths": {"field along a": -4.54, "field along b": 13.7, "field along c": 14.8, "mean": 8.01}, "equal_relaxation_times": {"field along a": -2.42, "field along b": 7.07, "field along c": 15.8, "mean": 6.81}}, "PBEsol": {"equal_mean_free_paths": {"field along a": -5.43, "field along b": 12.5, "field along c": 16.7, "mean": 7.9}, "equal_relaxation_times": {"field along a": -2.74, "field along b": 4.2, "field along c": 11.7, "mean": 4.39}}, "LAK": {"equal_mean_free_paths": {"field along a": -7.19, "field along b": 14.1, "field along c": 13.0, "mean": 6.63}, "equal_relaxation_times": {"field along a": -4.76, "field along b": 7.17, "field along c": 16.7, "mean": 6.37}}, "HSE06": {"equal_mean_free_paths": {"field along a": -6.99, "field along b": 14.1, "field along c": 15.5, "mean": 7.55}, "equal_relaxation_times": {"field along a": -4.5, "field along b": 7.36, "field along c": 15.5, "mean": 6.13}}, "r²SCAN with spin–orbit coupling": {"equal_mean_free_paths": {"field along a": -5.88, "field along b": 14.1, "field along c": 15.3, "mean": 7.86}, "equal_relaxation_times": {"field along a": -2.28, "field along b": 8.09, "field along c": 16.0, "mean": 7.26}}}, "its_mean_for_equal_paths": {"sign": "All 5 methods with a value have it positive, though they share that assumption.", "range_across_methods_1e-10_m3_C": 1.38, "as_percent_of_their_mean_size": 18.0}, "from_that_mean": {"r²SCAN": {"sign": "as of holes", "Hall_density_1e22_per_cm3": 0.779, "Hall_density_per_atom": 0.168, "Hall_mobility_for_each_nm_of_path_cm2_V_s": 2.27}, "PBEsol": {"sign": "as of holes", "Hall_density_1e22_per_cm3": 0.79, "Hall_density_per_atom": 0.17, "Hall_mobility_for_each_nm_of_path_cm2_V_s": 2.25}, "LAK": {"sign": "as of holes", "Hall_density_1e22_per_cm3": 0.941, "Hall_density_per_atom": 0.203, "Hall_mobility_for_each_nm_of_path_cm2_V_s": 1.84}, "HSE06": {"sign": "as of holes", "Hall_density_1e22_per_cm3": 0.827, "Hall_density_per_atom": 0.178, "Hall_mobility_for_each_nm_of_path_cm2_V_s": 2.13}, "r²SCAN with spin–orbit coupling": {"sign": "as of holes", "Hall_density_1e22_per_cm3": 0.795, "Hall_density_per_atom": 0.171, "Hall_mobility_for_each_nm_of_path_cm2_V_s": 2.18}}, "by_band_in_r²SCAN_for_equal_paths": {"about": "The bands near the Fermi level, upwards in energy, but for those with next to no part. Two that a screw axis sticks together on a face of the zone count as one.", "bands": [{"percent_of_the_conductivity": 7.8, "part_of_the_mean_Hall_coefficient_1e-10_m3_C": 3.07}, {"percent_of_the_conductivity": 47.4, "part_of_the_mean_Hall_coefficient_1e-10_m3_C": 7.76}, {"percent_of_the_conductivity": 44.7, "part_of_the_mean_Hall_coefficient_1e-10_m3_C": -2.83}]}, "magnetoresistance": {"about": "The rise of the resistivity in a field, in % and to no finer than 0.001, for equal paths. It depends only on the field times the path. A mean is over fields and currents along x, y and z. These values have no lab check.", "transverse_mean": {"r²SCAN": {"100 T nm": 2.9, "1000 T nm": 60.0}, "PBEsol": {"100 T nm": 2.7, "1000 T nm": 61.0}, "LAK": {"100 T nm": 2.9, "1000 T nm": 60.0}, "HSE06": {"100 T nm": 2.9, "1000 T nm": 58.0}, "r²SCAN with spin–orbit coupling": {"100 T nm": 2.5, "1000 T nm": 58.0}}, "longitudinal_mean": {"r²SCAN": {"100 T nm": 1.1, "1000 T nm": 17.0}, "PBEsol": {"100 T nm": 0.97, "1000 T nm": 17.0}, "LAK": {"100 T nm": 1.2, "1000 T nm": 19.0}, "HSE06": {"100 T nm": 1.1, "1000 T nm": 17.0}, "r²SCAN with spin–orbit coupling": {"100 T nm": 0.86, "1000 T nm": 16.0}}, "in_r²SCAN_at_100_T_nm": {"field along x": {"current along x": 0.29, "current along y": 4.8, "current along z": 3.2}, "field along y": {"current along x": 1.0, "current along y": 2.0, "current along z": 4.1}, "field along z": {"current along x": 0.71, "current along y": 3.8, "current along z": 1.0}}}, "Fermi_surface": {"r²SCAN": {"rho_lambda_1e-16_ohm_m2": {"along a": 23.2, "along b": 59.1, "along c": 40.2, "mean": 35.3}, "mean_speed_1e5_m_s": 4.39, "ballistic_conductance_1e15_S_m2": {"(001)": 0.174, "(100)": 0.267, "(010)": 0.135, "(110)": 0.246, "(101)": 0.265, "(011)": 0.162, "(111)": 0.245}}, "PBEsol": {"rho_lambda_1e-16_ohm_m2": {"along a": 24.0, "along b": 54.1, "along c": 39.4, "mean": 35.1}, "mean_speed_1e5_m_s": 4.16, "ballistic_conductance_1e15_S_m2": {"(001)": 0.179, "(100)": 0.263, "(010)": 0.144, "(110)": 0.245, "(101)": 0.26, "(011)": 0.169, "(111)": 0.243}}, "LAK": {"rho_lambda_1e-16_ohm_m2": {"along a": 23.3, "along b": 64.8, "along c": 40.4, "mean": 36.1}, "mean_speed_1e5_m_s": 4.57, "ballistic_conductance_1e15_S_m2": {"(001)": 0.173, "(100)": 0.266, "(010)": 0.127, "(110)": 0.242, "(101)": 0.263, "(011)": 0.156, "(111)": 0.24}}, "HSE06": {"rho_lambda_1e-16_ohm_m2": {"along a": 23.4, "along b": 57.5, "along c": 40.8, "mean": 35.5}, "mean_speed_1e5_m_s": 5.26, "ballistic_conductance_1e15_S_m2": {"(001)": 0.174, "(100)": 0.266, "(010)": 0.135, "(110)": 0.246, "(101)": 0.263, "(011)": 0.164, "(111)": 0.244}}, "r²SCAN with spin–orbit coupling": {"rho_lambda_1e-16_ohm_m2": {"along a": 23.2, "along b": 61.2, "along c": 41.7, "mean": 36.0}, "mean_speed_1e5_m_s": 4.3, "ballistic_conductance_1e15_S_m2": {"(001)": 0.171, "(100)": 0.266, "(010)": 0.131, "(110)": 0.244, "(101)": 0.263, "(011)": 0.158, "(111)": 0.243}}}, "at_0_K": {"Hall_coefficient_1e-10_m3_C": {"r²SCAN": {"equal_mean_free_paths": {"field along a": -4.23, "field along b": 14.0, "field along c": 17.0, "mean": 8.93}, "equal_relaxation_times": {"field along a": -2.81, "field along b": 6.8, "field along c": 14.9, "mean": 6.3}}}, "largest_change_of_a_component_with_finer_meshes_and_sheets_in_r²SCAN": {"equal_mean_free_paths": {"1e-10_m3_C": 0.031, "percent_of_the_largest_component": 0.2}, "equal_relaxation_times": {"1e-10_m3_C": 0.013, "percent_of_the_largest_component": 0.1}}}, "copper_calculated_likewise": {"Hall_coefficient_at_295_K_1e-10_m3_C": {"with_the_phonons'_scattering": {"r²SCAN": -0.399, "PBEsol": -0.389, "RPBE": -0.477}, "equal_mean_free_paths": {"r²SCAN": -0.357, "PBEsol": -0.358, "LAK": -0.35, "HSE06": -0.375}, "equal_relaxation_times": {"r²SCAN": -0.452, "PBEsol": -0.453, "LAK": -0.444, "HSE06": -0.472}}, "transverse_magnetoresistance_at_100_T_nm_percent": {"r²SCAN": 0.027, "PBEsol": 0.027, "LAK": 0.027, "HSE06": 0.028}}, "structure_in_r²SCAN": {"conventional_cell": {"lengths_A": [4.5204, 6.9762, 15.0236], "angles_deg": [90.0, 90.0, 90.0]}, "primitive_vectors_A": [[-2.2602, 3.4881, 7.5118], [2.2602, -3.4881, 7.5118], [2.2602, 3.4881, -7.5118]], "fractional_sites": [["Li", 0.6393, 0.3291, 0.3102], ["Li", 0.019, 0.3291, 0.6898], ["Li", 0.981, 0.6709, 0.3102], ["Li", 0.3607, 0.6709, 0.6898], ["La", 0.0, 0.0, 0.0], ["La", 0.3668, 0.8668, 0.5], ["La", 0.6332, 0.1332, 0.5], ["Ge", 0.6802, 0.5, 0.1802], ["Ge", 0.3198, 0.5, 0.8198], ["Ge", 0.213, 0.213, 0.0], ["Ge", 0.787, 0.787, 0.0]]}, "notes_on_the_results": {"doubts": ["In HSE06 the program warned of a possible lower state, with a gap or unpaired spins, though true metals can get that warning too. None was searched for.", "In r²SCAN its ρλ differs 2.5-fold between directions, so a polycrystal's Hall coefficient can lie far from this mean."]}, "run_times": ["r²SCAN relaxation of the crystal, with a search for lower electronic states, in our DFT code (11 atoms): 826 s on 32 vCPUs (AMD EPYC).", "r²SCAN Fermi sheets at 295 K, with their orbits in a magnetic field, in our DFT code (11 atoms): 307 s on 16 vCPUs (Intel Xeon).", "r²SCAN Fermi sheets at 0 K, with their orbits in a magnetic field, in our DFT code, 2 runs (11 atoms): 92 to 183 s each on 16 vCPUs (AMD EPYC, Intel Xeon).", "PBEsol Fermi sheets at 295 K, with their orbits in a magnetic field, in our DFT code (11 atoms): 169 s on 16 vCPUs (Intel Xeon).", "LAK Fermi sheets at 295 K, with their orbits in a magnetic field, in our DFT code (11 atoms): 200 s on 16 vCPUs (Intel Xeon).", "HSE06 Fermi sheets at 295 K, with their orbits in a magnetic field, in our DFT code (11 atoms): 227 s on 16 vCPUs (AMD EPYC).", "r²SCAN with spin–orbit coupling Fermi sheets at 295 K, with their orbits in a magnetic field, in our DFT code (11 atoms): 579 s on 16 vCPUs (Intel Xeon)."]}